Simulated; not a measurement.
{"formula": "CsSbBr6", "space_group": "C2/m", "property": "electric field gradients and quadrupole couplings", "method": {"name": "r²SCAN+rVV10", "program": "dft", "known_error": "In our tests on 74 crystals, 83 quadrupole couplings of various elements lay typically 10% from the measured ones, and within 25% four times in five, though small ones can be far off."}, "notes": ["The gradients are for atoms at rest. Vzz is the tensor's principal value of largest size. A coupling is the size of eQVzz/h, for the isotope's tabulated quadrupole moment Q (Stone, IAEA, INDC(NDS)-0833, 2021). A site's number counts its element's sites in the structure's order.", "Spin–orbit coupling is left out, which can move the gradients at and beside Sb. In our tests it moved some heavy elements' by next to nothing, and Bi's in Bi₂Se₃ by over half."], "caution": "The crystal's structure or ground state is in some doubt; see the notes after the results.", "values": {"sites": {"Cs": {"Vzz_1e21_V_per_m2": 5.91, "asymmetry": 0.42, "isotope": "133Cs", "quadrupole_coupling_size_MHz": 0.49, "highest_NQR_line_MHz": 0.103}, "Sb": {"Vzz_1e21_V_per_m2": 2.68, "asymmetry": 0.1, "isotope": "121Sb", "quadrupole_coupling_size_MHz": 35.1, "highest_NQR_line_MHz": 10.5}, "Br1": {"Vzz_1e21_V_per_m2": 51.9, "asymmetry": 0.07, "Vzz_axis": "towards a neighbouring Sb", "isotope": "79Br", "quadrupole_coupling_size_MHz": 388, "highest_NQR_line_MHz": 194}, "Br2": {"Vzz_1e21_V_per_m2": 54.9, "asymmetry": 0.08, "Vzz_axis": "towards a neighbouring Sb", "isotope": "79Br", "quadrupole_coupling_size_MHz": 410, "highest_NQR_line_MHz": 205}}}, "structure": {"cell": {"a": 10.115, "b": 10.019, "c": 7.14, "beta": 124.82}, "sites": [["Cs", "2a", 0, 0, 0], ["Sb", "2b", 0, 0.5, 0], ["Br", "4i", 0.1944, 0, 0.6763], ["Br", "8j", 0.0438, 0.3207, 0.7834]], "relaxed_in": "r²SCAN+rVV10", "starting_structure": "a calculated one from the Alexandria database"}, "ground_state": {"method": "r²SCAN+rVV10", "program": "dft", "energy_above_hull_meV_per_atom": 39, "magnetic_order": "none"}, "notes_on_the_results": {"notes": ["By Löwdin's projections, Br1's p orbital along the axis of Vzz holds 1.46 electrons, and the two across it 1.92 each on average; Br2's p orbital along the axis of Vzz holds 1.44 electrons, and the two across it 1.92 each on average. These counts move charge from anions to cations, so they compare only between sites with like neighbours, and to about 0.03 electron. In our tests such counts followed large changes of a gradient, but not always those of about 10%.", "The remaining notes are on the crystal's structure and ground state.", "The crystal lies 39 meV per atom above another structure of this formula, one built by analogy with a form of CsSbCl₆, in space group C2/c.", "At its size, the gap in r²SCAN+rVV10 is typically 20 to 40% too narrow, by our tests, and can be under half the real one."]}, "run_times": {"this_property": ["r²SCAN+rVV10 single point with electric field gradients (8 atoms, 144 k-points): 43 s on 4 vCPUs (Intel Xeon).", "r²SCAN+rVV10 single point (8 atoms, 144 k-points): 26 s on 4 vCPUs (Intel Xeon).", "Together these used 4.6 vCPU-minutes."]}}